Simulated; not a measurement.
{"formula": "Ga2HfCl6", "space_group": "P-31m", "property": "refractive index and optical absorption", "method": {"name": "r²SCAN+rVV10 by independent particles, moved to HSE06's gap, without excitons, local fields, phonons or spin–orbit coupling", "program": "dft", "known_error": "In our tests on 54 crystals with direct gaps over 1.2 eV, it missed the refractive index measured below the gap by 3% on average, while Abbe numbers were about a quarter too high, and absorption near the edge was often only half the measured."}, "notes": ["Local fields would lower the index and the absorption most for light polarised perpendicular to its layers. In our tests on four layered semiconductors, that index less the one within the layers was 0.2 to 0.6 too high, so a large birefringence may be half the real one, and a small one many times too small or of the wrong sign.", "The onsets share the error of HSE06's gap. In our tests on 31 oxides and halides of Zn, Cd, Ga, In, Ge, Sn or Sb, HSE06's gap was nearly always narrower than the measured one, by 0.55 eV on average.", "The remaining notes are on the crystal's structure and ground state.", "The gap of a halide in r²SCAN+rVV10 is typically 25 to 35% too narrow, by our tests."], "caution": "Some of these results are doubtful; see the notes after them.", "values": {"refractive_index_at_long_wavelengths": 1.99, "electronic_permittivity": 3.95, "refractive_index_at_589_nm": 2.07, "refractive_index_at_589_nm_by_polarisation": {"across c": 2.15, "along c": 1.92}, "birefringence_at_long_wavelengths": 0.177, "birefringence_at_589_nm": 0.229, "abbe_number": 15, "onset_of_direct_absorption_at_1_per_μm_eV": 3.82, "onset_above_band_gap_eV": 0.04, "onset_of_direct_absorption_at_10_per_μm_eV": 3.94, "direct_absorption_at_589_nm_per_μm": 0, "efficiency_of_an_ideal_solar_cell_0.5_μm_thick_by_direct_absorption_percent": 0.2}, "structure": {"cell": {"a": 7.176, "c": 5.833}, "sites": [["Ga", "2c", "1/3", "2/3", 0], ["Hf", "1a", 0, 0, 0], ["Cl", "6k", 0.2813, 0, 0.2407]], "relaxed_in": "r²SCAN+rVV10", "starting_structure": "a calculated one, made by putting other elements into a structure from the Materials Project or the Crystallography Open Database and relaxing it with the learned potential PET-OMat"}, "ground_state": {"method": "r²SCAN+rVV10", "program": "dft", "energy_above_hull_meV_per_atom": 78, "magnetic_order": "none"}, "notes_on_the_results": {"notes": ["Every transition is moved up by 0.68 eV, which makes the least direct gap 3.82 eV, as in HSE06. The band gap in HSE06 is 3.78 eV, and without phonons nothing is absorbed between the two.", "The transition across r²SCAN+rVV10's least direct gap, at A, is allowed: its Kane energy 2|p|²/m is 2.64 eV, as a mean over polarisations (4.0 across c and 0.00 along c). That is summed over the 2 transitions within about 0.03 eV of the lowest.", "Some polarisation reaches 1 per μm at 3.82 eV, and at 4.14 eV all of them do, a spread of 0.32 eV. By axis, it is first reached at 3.82 eV across c and 4.14 eV along c.", "Up to 11 eV, the mean ε₂, smoothed by 0.1 eV, has peaks of 6.5 at 4.2 eV, 5.5 at 7.1 eV, 4.3 at 9.0 eV and 3.1 at 10.1 eV.", "Spin–orbit coupling, which is left out, narrows the least direct gap by 0.07 eV, and may move the onsets by as much.", "The remaining notes are on the crystal's structure and ground state.", "Another structure of this formula, one from Alexandria in space group P2_1/c, lies 40 meV per atom below the crystal."]}, "run_times": {"this_property": ["HSE06 single point with band energies (9 atoms, 24 k-points, bands at 1 k-point): 10 s on 16 vCPUs (AMD EPYC).", "r²SCAN+rVV10 single point with independent-particle optics (9 atoms, 80 k-points, 99 bands, k·p interpolation between the k-points): 40 s on 4 vCPUs (Intel Xeon).", "r²SCAN+rVV10 single point with independent-particle optics (9 atoms, 80 k-points, 1 k-point for the optics, 25 empty bands): 23 s on 4 vCPUs (Intel Xeon).", "Together these used 6.9 vCPU-minutes."]}}